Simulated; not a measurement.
{"formula": "Zr2SnSiTe2", "space_group": "P-4m2", "property": "relaxed structure and formation energy", "method": {"name": "r²SCAN", "program": "dft", "known_error": "On compounds other than oxides and halides in our tests, it missed measured formation enthalpies by 0.06 eV per atom and volumes by 1.6% on average. Its competing phases and elements may have used any of our builds. Put on one zero, their energies agreed within 0.13 meV per atom in nine of ten, but about one magnetic run in fifty ended in another state."}, "notes": ["A learned potential took the relaxation's first steps, and DFT finished it. No distortion of lower symmetry was looked for, except any that an order of spins or orbitals brings, so the crystal may be unstable against one.", "The values with spin–orbit coupling rest on a further run, with no atom moved. All the others leave it out.", "The hull is built from a list of measured and predicted phases of these elements, in the same method. Most of those were relaxed by a learned potential and then loosely by DFT, which in a few left the potential's cell as it was.", "In our tests the cohesive energies of 22 transition metals missed by 0.4 eV per atom on average, and a compound carries its elements' errors in proportion.", "The states at the Fermi level are averaged over about 0.1 eV.", "Our list of phases has no other structure of this formula, so none was compared."], "structure": {"cell": {"a": 3.946, "c": 8.782}, "sites": [["Zr", "2g", 0, 0.5, 0.2531], ["Sn", "1a", 0, 0, 0], ["Si", "1b", 0.5, 0.5, 0], ["Te", "2g", 0, 0.5, 0.6224]], "relaxed_in": "r²SCAN", "before_relaxation": {"source": "a calculated one from the Open Quantum Materials Database", "space_group": "P-4m2", "cell": {"a": 3.95, "c": 8.773}, "sites": [["Zr", "2g", 0, 0.5, 0.2541], ["Sn", "1a", 0, 0, 0], ["Si", "1b", 0.5, 0.5, 0], ["Te", "2g", 0, 0.5, 0.6194]]}}, "values": {"formation_energy_eV_per_atom": -0.804, "energy_above_hull_meV_per_atom": 55, "cohesive_energy_eV_per_atom": 4.78, "band_gap_eV": 0.0, "states_at_fermi_level_per_eV_per_atom": 0.15, "unenhanced_sommerfeld_coefficient_mJ_per_K2_per_mol_of_atoms": 0.36, "density_g_per_cm3": 7.1, "volume_Å3_per_atom": 22.79, "magnetic_order": "none", "formation_energy_with_spin_orbit_eV_per_atom": -0.8, "band_gap_with_spin_orbit_eV": 0.0, "states_at_fermi_level_with_spin_orbit_per_eV_per_atom": 0.15, "dimensions_of_bonding": 3, "is_polar": false, "nearest_neighbours_Å": {"Sn–Si": 2.79, "Zr–Sn": 2.97, "Zr–Te": 3.0}, "neighbours": {"Zr": "2 Sn at 2.97 Å, 2 Si at 2.97 Å and 5 Te (4 at 3.00 and 1 at 3.24 Å)", "Sn": "4 Si at 2.79 Å and 4 Zr at 2.97 Å", "Si": "4 Sn at 2.79 Å and 4 Zr at 2.97 Å", "Te": "5 Zr (4 at 3.00 and 1 at 3.24 Å) [TeZr₅ square pyramid]"}, "shortest_distances_of_other_pairs_Å": {"Zr–Zr": 3.95, "Sn–Sn": 3.95, "Si–Si": 3.95}, "lowest_mixture_of_other_formulas": [{"formula": "ZrTe2", "space_group": "P-3m1", "share_of_atoms": 0.5, "formation_energy_eV_per_atom": -1.065, "structure_is_from": "the Materials Project"}, {"formula": "ZrSi", "space_group": "Cmcm", "share_of_atoms": 0.333, "formation_energy_eV_per_atom": -0.98, "structure_is_from": "the Materials Project"}, {"formula": "Sn", "share_of_atoms": 0.167}], "energy_above_that_mixture_meV_per_atom": 55}, "notes_on_the_results": {"notes": ["Through its 5 Te, Zr shares edges with 8 Zr, and corners with 4 Zr (Zr–Te–Zr 137°). That count leaves out Sn and Si.", "The formation energy is relative to ω-Zr (lower in r²SCAN than its usual form), grey Sn, diamond Si and trigonal Te.", "No lower state came from starting with parallel spins.", "It has no gap, as the valence and conduction bands overlap, by at least 0.33 eV.", "With spin–orbit coupling it has no gap, as the valence and conduction bands overlap by at least 0.35 eV. Without it there is none, as they overlap by at least 0.33 eV. The two overlaps come from different k-points, so a change in them needn't all be the coupling's."]}, "run_times": {"relaxation_and_ground_state": ["The learned potential PET-MAD, first guess at the structure, which DFT may not use (6 atoms): 11 s on 4 vCPUs (Intel Xeon).", "r²SCAN single point, 5 runs (6 atoms): from 9 s (256 k-points, light settings) to 16 s (648 k-points) on 4 vCPUs (AMD EPYC), summing to 64 s.", "r²SCAN relaxation, 2 runs (6 atoms): 17 s (128 k-points, 6 steps) and 23 s (294 k-points, 7 steps) on 4 vCPUs (AMD EPYC).", "r²SCAN single point with band energies, 3 runs (6 atoms, 294 k-points): from 10 s (bands at 24 k-points) to 16 s (bands at 160 k-points) on 4 vCPUs (AMD EPYC), summing to 38 s.", "r²SCAN single point with band energies (6 atoms, 294 k-points, bands at 488 k-points): 11 s on 16 vCPUs (AMD EPYC).", "r²SCAN single point with density of states (6 atoms, 128 k-points, 1,024-point k-mesh for the density of states): 18 s on 4 vCPUs (AMD EPYC).", "r²SCAN+SOC single point with density of states (6 atoms, 128 k-points, 1,024-point k-mesh for the density of states): 32 s on 16 vCPUs (AMD EPYC).", "r²SCAN+SOC single point with band energies (6 atoms, 128 k-points, bands at 13 k-points): 21 s on 4 vCPUs (AMD EPYC).", "Together these used 24 vCPU-minutes."]}}